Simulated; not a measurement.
{"formula": "Ti2VCo3", "space_group": "P4/mmm", "property": "electric field gradients and quadrupole couplings", "method": {"name": "r²SCAN", "program": "dft", "known_error": "In our tests on 74 crystals, none a known magnet or with a U, 83 quadrupole couplings lay typically 10% from the measured ones, but small ones can be far off, and in four salts with nearly degenerate d orbitals Fe's Mössbauer splittings were mostly 1.6 to 3 times too large."}, "notes": ["The gradients are for atoms at rest. Vzz is the tensor's principal value of largest size. A coupling is the size of eQVzz/h, for the isotope's tabulated quadrupole moment Q (Stone, IAEA, INDC(NDS)-0833, 2021). A site's number counts its element's sites in the structure's order.", "The gradients are those of the magnetic state, whose order, uneven filling of the orbitals or slight distortion can give a site a gradient or an asymmetry that the structure's symmetry forbids. Where it makes a site's atoms differ, the largest is given. An NQR line leaves out the hyperfine field of that order, which would split it.", "The remaining notes are on the crystal's structure and ground state.", "r²SCAN puts the magnetic metals Cr, Fe and Co too low in energy beside many of their compounds, so one that has been made can seem unstable, most of all where that element is among its competing phases.", "r²SCAN can give a metal moments that are too large, or that the real one lacks, and can choose the wrong order."], "caution": "Some of these results are doubtful; see the notes after them.", "structure": {"cell": {"a": 2.965, "c": 8.807}, "sites": [["Ti", "2g", 0, 0, 0.3288], ["V", "1a", 0, 0, 0], ["Co", "1d", 0.5, 0.5, 0.5], ["Co", "2h", 0.5, 0.5, 0.1628]], "relaxed_in": "r²SCAN", "starting_structure": "a calculated one from the Alexandria database"}, "values": {"sites": {"Ti": {"Vzz_1e21_V_per_m2": -0.41, "asymmetry": 0.0, "isotope": "49Ti", "quadrupole_coupling_size_MHz": 2.47, "highest_NQR_line_MHz": 0.53}, "V": {"Vzz_1e21_V_per_m2": -0.14, "asymmetry": 0.0, "Vzz_axis": "along c", "isotope": "51V", "quadrupole_coupling_size_MHz": 0.181, "highest_NQR_line_MHz": 0.039}, "Co1": {"Vzz_1e21_V_per_m2": -0.2, "asymmetry": 0.0, "isotope": "59Co", "quadrupole_coupling_size_MHz": 2.06, "highest_NQR_line_MHz": 0.442}, "Co2": {"Vzz_1e21_V_per_m2": -0.45, "asymmetry": 0.0, "isotope": "59Co", "quadrupole_coupling_size_MHz": 4.59, "highest_NQR_line_MHz": 0.984}}}, "ground_state": {"method": "r²SCAN", "program": "dft", "energy_above_hull_meV_per_atom": 4, "magnetic_order": "ferromagnetic"}, "notes_on_the_results": {"notes": ["At V, a coarser mesh of k-points changes the gradient by 6%.", "By Löwdin's projections, V's d orbitals hold 3.98 electrons, and dxy + dx²−y² − (dxz + dyz)/2 − dz² is −0.06, with z along the axis of Vzz. These counts move charge from anions to cations, so they compare only between sites with like neighbours, and to about 0.03 electron. A positive imbalance makes Vzz more positive, but uneven p orbitals, which aren't counted, often outweigh it.", "At Ti, Co1 and Co2, a coarser mesh of k-points may change the gradient by up to a quarter, or by 0.04 × 10²¹ V/m² where it is small."]}, "run_times": {"this_property": ["r²SCAN single point with electric field gradients, 2 runs (6 atoms, spin-polarised): 20 s (2,250 k-points) and 39 s (5,120 k-points) on 16 vCPUs (AMD EPYC).", "r²SCAN single point (6 atoms, 1,152 k-points, spin-polarised): 92 s on 4 vCPUs (Intel Xeon).", "Together these used 22 vCPU-minutes."]}}